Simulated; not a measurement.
{"formula": "Cr2FeNi", "space_group": "Cmm2", "property": "orbital make-up of the electronic states", "method": {"name": "r²SCAN, with Löwdin's projections of the states", "program": "our DFT code", "known_error": "In our tests on 61 crystals, our DFT code and VASP agreed within 0.05 eV on a centre and 1 point on a share nine times in ten, but another choice of orbitals often changes a share by 10 to 60% of itself, and typically moves a centre by 0.1 eV, or by 0.3 for an early metal's d and 0.7 for a metal's p."}, "notes": ["Our DFT code projects the states on free atoms' orbitals, made orthogonal by Löwdin's method, and our own script averages over energy, so counts and shares are approximate.", "A shell's centre is the mean energy of the middle 80% of its filled states, over all its element's atoms, and its marks are the means around their 10% and 90% points. Its count includes its share of the bonds, so a formally empty shell has one too.", "Energies are from the Fermi level, and states are counted down to −12 eV, or −17 for Cr 3d. A shell may have gaps between its marks, so its centre is a mean and needn't be a level. Weight in a distant band can pull a mark far out, and the centre too.", "Densities of states are of both spins, and are converged to about 5%, except beside narrow peaks and in dips. Those at the Fermi level are averaged over about 0.1 eV, so beside a steep edge they take in its tail.", "The rest of the states lies in shells that aren't named, such as most elements' outer s, or in no orbital, as between the atoms. Most metals' empty p shells aren't projected on, so their neighbours' counts and shares take in part of that weight.", "The remaining notes are on the crystal's structure and ground state.", "r²SCAN puts the magnetic metals Cr, Fe and Co too low in energy beside many of their compounds, so one that has been made can seem unstable, most of all where that element is among its competing phases.", "r²SCAN can give a metal moments that are too large, or that the real one lacks, and can choose the wrong order."], "caution": "The crystal's structure or ground state is in some doubt; see the notes after the results.", "structure": {"cell": {"a": 3.048, "b": 3.944, "c": 8.037}, "sites": [["Cr", "2a", 0, 0, 0], ["Cr", "2b", 0, 0.5, 0.2617], ["Fe", "2a", 0, 0, 0.5233], ["Ni", "2b", 0, 0.5, 0.755]], "relaxed_in": "r²SCAN", "starting_structure": "a calculated one from the Alexandria database"}, "values": {"filled_shells": {"Cr 3d": {"electrons_per_atom": 5.1, "centre_eV": -2.42, "lower_mark_eV": -4.0, "upper_mark_eV": -0.9}, "Fe 3d": {"electrons_per_atom": 6.7, "centre_eV": -2.89, "lower_mark_eV": -4.8, "upper_mark_eV": -0.9}, "Ni 3d": {"electrons_per_atom": 8.8, "centre_eV": -2.17, "lower_mark_eV": -3.9, "upper_mark_eV": -0.7}}, "states_at_the_fermi_level_per_eV_per_atom": 0.77, "mean_states_per_eV_per_atom_in_ranges_from_the_fermi_level": {"−1.5 to 0 eV": 1.17, "−0.3 to 0 eV": 0.83, "0 to 0.3 eV": 0.59, "0 to 1.5 eV": 0.85}, "shares_at_the_fermi_level_percent": {"Cr 3d": 34, "Ni 3d": 28, "Fe 3d": 24, "the rest": 13}, "states_at_the_fermi_level_per_eV_per_atom_of_its_element": {"Cr 3d": 0.52, "Fe 3d": 0.75, "Ni 3d": 0.88}}, "ground_state": {"method": "r²SCAN", "program": "our DFT code", "energy_above_hull_meV_per_atom": 155, "magnetic_order": "ferrimagnetic"}, "notes_on_the_results": {"notes": ["Within 1.5 eV of the Fermi level the density of states, per eV and atom and averaged over about 0.1 eV, is highest (2.06) at the lower end of that range. Within 1.5 eV of the Fermi level it is lowest (0.57) at +0.15 eV.", "The remaining notes are on the crystal's structure and ground state.", "In its magnetic order, a distortion shifts atoms by up to 0.04 Å, which is averaged out in the structure that is given."]}, "run_times": {"this_property": ["Our DFT code, r²SCAN single point with density of states (8 atoms, 12×12×12 k-mesh, 22×22×22 k-mesh for the density of states, spin-polarised): 11 min on 16 vCPUs (Intel Xeon)."]}}